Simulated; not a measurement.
{"formula": "Sc2Ni7", "space_group": "P6_3/mmc", "property": "electric field gradients and quadrupole couplings", "method": {"name": "r²SCAN", "program": "our DFT code", "known_error": "In our tests on 74 crystals, none a known magnet or with a U, 83 quadrupole couplings lay typically 10% from the measured ones, but small ones can be far off, and in four salts with nearly degenerate d orbitals Fe's Mössbauer splittings were mostly 1.6 to 3 times too large."}, "notes": ["The gradients are for atoms at rest. Vzz is the tensor's principal value of largest size. A coupling is the size of eQVzz/h, for the isotope's tabulated quadrupole moment Q (Stone, IAEA, INDC(NDS)-0833, 2021). A site's number counts its element's sites in the structure's order.", "The gradients are those of the magnetic state, whose order, uneven filling of the orbitals or slight distortion can give a site a gradient or an asymmetry that the structure's symmetry forbids. Where it makes a site's atoms differ, the largest is given. An NQR line leaves out the hyperfine field of that order, which would split it."], "caution": "Some of these results are doubtful; see the notes after them.", "values": {"sites": {"Sc1": {"Vzz_1e21_V_per_m2": 0.94, "asymmetry": 0.0, "Vzz_axis": "along c", "isotope": "45Sc", "quadrupole_coupling_size_MHz": 4.98, "highest_NQR_line_MHz": 1.07}, "Sc2": {"Vzz_1e21_V_per_m2": 3.6, "asymmetry": 0.0, "Vzz_axis": "along c", "isotope": "45Sc", "quadrupole_coupling_size_MHz": 19.1, "highest_NQR_line_MHz": 4.1}, "Ni1": {"Vzz_1e21_V_per_m2": -3.12, "asymmetry": 0.0, "isotope": "61Ni", "quadrupole_coupling_size_MHz": 12.2, "highest_NQR_line_MHz": 6.1}, "Ni2": {"Vzz_1e21_V_per_m2": 1.62, "asymmetry": 0.0, "isotope": "61Ni", "quadrupole_coupling_size_MHz": 6.36, "highest_NQR_line_MHz": 3.18}, "Ni3": {"Vzz_1e21_V_per_m2": 0.26, "asymmetry": 0.0, "isotope": "61Ni", "quadrupole_coupling_size_MHz": 1.0, "highest_NQR_line_MHz": 0.5}, "Ni4": {"Vzz_1e21_V_per_m2": -1.61, "asymmetry": 0.56, "isotope": "61Ni", "quadrupole_coupling_size_MHz": 6.31, "highest_NQR_line_MHz": 3.32}, "Ni5": {"Vzz_1e21_V_per_m2": -3.35, "asymmetry": 0.6, "isotope": "61Ni", "quadrupole_coupling_size_MHz": 13.1, "highest_NQR_line_MHz": 6.95}}}, "structure": {"cell": {"a": 4.747, "c": 23.529}, "sites": [["Sc", "4f", "1/3", "2/3", 0.0288], ["Sc", "4f", "1/3", "2/3", 0.1746], ["Ni", "2a", 0, 0, 0], ["Ni", "4e", 0, 0, 0.1664], ["Ni", "4f", "1/3", "2/3", 0.6665], ["Ni", "6h", 0.8334, 0.6668, 0.25], ["Ni", "12k", 0.1679, 0.3358, 0.5834]], "relaxed_in": "r²SCAN", "starting_structure": "a calculated one from the Materials Project"}, "ground_state": {"method": "r²SCAN", "program": "our DFT code", "energy_above_hull_meV_per_atom": 3, "magnetic_order": "ferromagnetic", "kind_of_order_is_decided_in_this_method": false}, "notes_on_the_results": {"notes": ["The gradient at Ni1, Ni2, Ni3, Ni4 and Ni5 is less sure than the known error says. In our repeats of gradients over 0.3 × 10²¹ V/m² that passed our other checks, our DFT code's and VASP's sizes differed by over a quarter at 17 of 48 sites of Ni and 12 of 44 of Ir, against 4% of all others.", "At Ni1, Ni2, Ni3, Ni4 and Ni5, a coarser mesh of k-points may change the gradient by up to a quarter, or by 0.04 × 10²¹ V/m² where it is small.", "The remaining notes are on the crystal's structure and ground state.", "The magnetic order is undecided, since the lowest states are too close to rank with confidence. DFT often gives a metal weak moments that the real one lacks, so this one's may not be real."]}, "run_times": {"this_property": ["Our DFT code, r²SCAN single point with electric field gradients, 2 runs (36 atoms, spin-polarised): 2.5 min (162 k-points) and 3.6 min (363 k-points) on 16 vCPUs (AMD EPYC)."]}}